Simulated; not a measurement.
{"material": "amorphous Ti₀.₉Sn₀.₁O₂ on 3C-SiC", "family": "amorphous insulators on silicon, germanium and other cubic channels", "design": {"channel": "3C-SiC", "host": "Ti", "guest": "Sn", "share": 0.1, "nitrogen": 0}, "what": "one periodic stack of amorphous Ti₀.₉Sn₀.₁O₂ and 3C-SiC(001), with two interfaces", "formula": "Sn3Ti25C60O76Si70", "method": "A stack is periodic, with two abrupt interfaces on 3C-SiC(001), and has no native oxide, interlayer, hydrogen or fixed charge. Both of the channel's faces end in Si. The insulator has just enough extra anions to take the electrons of the faces' cut bonds. The insulator was melted and quenched between the faces by the learned potential PET-MAD, with every mass set to 25 u, under restraints that keep the channel whole, its back bonds free of anions, the anions apart and the film unpolarised. Then r²SCAN relaxed it for up to about eight steps at one k-point, with the channel's inner planes held, and lined up the two sides by the potentials at their atoms. The insulator's edges are medians over 6 cells of the glass alone, which PET-MAD quenched and r²SCAN relaxed. They are from PBE0 with 1/ε∞ of exact exchange, in one snapshot of PET-MAD's zero-point and 300 K vibrations. The channel's edges are HSE06's at r²SCAN's lattice, with the valence edge raised as spin–orbit coupling raises r²SCAN's. The code is our DFT code, but for the channel's lattice and spin–orbit shift and the glass's ε∞, which are VASP's.", "check_against_measurements": {"summary": "This method failed its check, against internal photoemission from one group on 12 channels and photoemission from seven groups on silicon. Between channels, a change in the insulator's conduction edge over the channel's valence edge was 0.68 eV off (root mean square), where 0.5 was allowed and predicting no change gives 0.70. A change of insulator was 0.69 eV off for electrons, against 0.64, and 0.87 for holes, against 0.92. Without silica, both were about twice as far off as predicting no change. Against internal photoemission, the conduction edges of insulators other than silica lay 0.5 eV too low on silicon, on average, and 0.5 eV too high on germanium. Barriers for holes were 0.7 eV too high on average, and Al₂O₃'s and HfO₂'s on silicon 0.9 to 2.3 eV too high. Nine of the alloy channels weren't compared, SiGe among them. The channel's gap, which the barrier for electrons subtracts, is unchecked, as are the density, the permittivity and the bonds.", "properties": {}}, "caveats": ["The potential feels no long-range field, and it sets where the ions near the interface end up, and so the interface's dipole. Melting eight pairs again in r²SCAN moved their mean barriers by up to 0.7 eV, and the standard errors leave that out.", "A stack has a gap if r²SCAN gives it over 0.3 eV at its one k-point. The others are averaged in, and the mean is unsound if they are the majority.", "By our own rule, a cell is partly crystallised if its cations' strongest Bragg peak is over half a perfect crystal's. Glassy ones have 0.15 to 0.4 of it, and some lie between.", "The hybrid's gaps of these glasses can miss those of real films by about 2 eV either way. Silica's is 9.9 eV against a measured 8.9 (Afanas'ev and Stesmans, 2000)."], "this_stack": {"electron_barrier_ev": 0.463, "hole_barrier_ev": 2.007, "r2scan_gap_at_one_k_point_ev": 1.631}, "mean_of_all_stacks": {"electron_barrier_ev": 0.736, "hole_barrier_ev": 1.734, "percent_with_a_gap": 60.0}, "partly_crystallised": false, "strongest_bragg_peak_of_the_cations": 0.242, "mean_atom_of_the_channel_faces": {"bonds_to_insulator_anions": 2.0, "bonds_to_insulator_cations": 0.0, "bonds_along_the_face": 0.0, "share_with_under_four_bonds": 0.0}, "largest_force_left_ev_angstrom": 1.054, "quench_ps": 14.4, "structure_from_learned_potential": {"lattice_angstrom": [[8.708, 4.354, 0.0], [-4.354, 8.708, 0.0], [0.0, 0.0, 30.633]], "sites_fractional": [["Si", 0.9624, 0.0023, 0.4303], ["Si", 0.3229, 0.0965, 0.4303], ["Si", 0.2199, 0.3939, 0.4314], ["Si", 0.496, 0.4971, 0.4207], ["Si", 0.4098, 0.8013, 0.422], ["Si", 0.6846, 0.8973, 0.4203], ["Si", 0.596, 0.1992, 0.4206], ["Si", 0.8676, 0.3081, 0.4311], ["Si", 0.7668, 0.6066, 0.4302], ["Si", 0.125, 0.7055, 0.4341], ["C", 0.252, 0.2434, 0.3934], ["C", 0.3526, 0.9522, 0.3899], ["C", 0.4509, 0.6499, 0.3874], ["C", 0.5476, 0.3488, 0.3867], ["C", 0.6445, 0.0495, 0.3866], ["C", 0.7424, 0.748, 0.3883], ["C", 0.8419, 0.4586, 0.3935], ["C", 0.9424, 0.1577, 0.394], ["C", 0.0473, 0.8523, 0.397], ["C", 0.1488, 0.5473, 0.396], ["Si", 0.0981, 0.2, 0.3581], ["Si", 0.197, 0.9023, 0.3573], ["Si", 0.2959, 0.5988, 0.3559], ["Si", 0.3961, 0.2971, 0.3546], ["Si", 0.4968, 1.0, 0.3532], ["Si", 0.5985, 0.6987, 0.353], ["Si", 0.6999, 0.4023, 0.3547], ["Si", 0.7993, 0.1017, 0.3549], ["Si", 0.9, 0.7977, 0.357], ["Si", 0.9981, 0.5011, 0.3587], ["C", 0.15, 0.05, 0.3198], ["C", 0.45, 0.15, 0.3198], ["C", 0.35, 0.45, 0.3198], ["C", 0.65, 0.55, 0.3198], ["C", 0.55, 0.85, 0.3198], ["C", 0.85, 0.95, 0.3198], ["C", 0.75, 0.25, 0.3198], ["C", 0.05, 0.35, 0.3198], ["C", 0.95, 0.65, 0.3198], ["C", 0.25, 0.75, 0.3198], ["Si", 0.0, 0.0, 0.2843], ["Si", 0.3, 0.1, 0.2843], ["Si", 0.2, 0.4, 0.2843], ["Si", 0.5, 0.5, 0.2843], ["Si", 0.4, 0.8, 0.2843], ["Si", 0.7, 0.9, 0.2843], ["Si", 0.6, 0.2, 0.2843], ["Si", 0.9, 0.3, 0.2843], ["Si", 0.8, 0.6, 0.2843], ["Si", 0.1, 0.7, 0.2843], ["C", 0.25, 0.25, 0.2487], ["C", 0.35, 0.95, 0.2487], ["C", 0.45, 0.65, 0.2487], ["C", 0.55, 0.35, 0.2487], ["C", 0.65, 0.05, 0.2487], ["C", 0.75, 0.75, 0.2487], ["C", 0.85, 0.45, 0.2487], ["C", 0.95, 0.15, 0.2487], ["C", 0.05, 0.85, 0.2487], ["C", 0.15, 0.55, 0.2487], ["Si", 0.1, 0.2, 0.2132], ["Si", 0.2, 0.9, 0.2132], ["Si", 0.3, 0.6, 0.2132], ["Si", 0.4, 0.3, 0.2132], ["Si", 0.5, 1.0, 0.2132], ["Si", 0.6, 0.7, 0.2132], ["Si", 0.7, 0.4, 0.2132], ["Si", 0.8, 0.1, 0.2132], ["Si", 0.9, 0.8, 0.2132], ["Si", 1.0, 0.5, 0.2132], ["C", 0.15, 0.05, 0.1777], ["C", 0.45, 0.15, 0.1777], ["C", 0.35, 0.45, 0.1777], ["C", 0.65, 0.55, 0.1777], ["C", 0.55, 0.85, 0.1777], ["C", 0.85, 0.95, 0.1777], ["C", 0.75, 0.25, 0.1777], ["C", 0.05, 0.35, 0.1777], ["C", 0.95, 0.65, 0.1777], ["C", 0.25, 0.75, 0.1777], ["Si", 0.0, 0.0, 0.1421], ["Si", 0.3, 0.1, 0.1421], ["Si", 0.2, 0.4, 0.1421], ["Si", 0.5, 0.5, 0.1421], ["Si", 0.4, 0.8, 0.1421], ["Si", 0.7, 0.9, 0.1421], ["Si", 0.6, 0.2, 0.1421], ["Si", 0.9, 0.3, 0.1421], ["Si", 0.8, 0.6, 0.1421], ["Si", 0.1, 0.7, 0.1421], ["C", 0.25, 0.25, 0.1066], ["C", 0.35, 0.95, 0.1066], ["C", 0.45, 0.65, 0.1066], ["C", 0.55, 0.35, 0.1066], ["C", 0.65, 0.05, 0.1066], ["C", 0.75, 0.75, 0.1066], ["C", 0.85, 0.45, 0.1066], ["C", 0.95, 0.15, 0.1066], ["C", 0.05, 0.85, 0.1066], ["C", 0.15, 0.55, 0.1066], ["Si", 0.0995, 0.1979, 0.0719], ["Si", 0.1962, 0.8981, 0.0693], ["Si", 0.2982, 0.6007, 0.0715], ["Si", 0.402, 0.2993, 0.0715], ["Si", 0.5038, 0.0019, 0.0695], ["Si", 0.6002, 0.7031, 0.0719], ["Si", 0.6978, 0.4035, 0.0728], ["Si", 0.7962, 0.1011, 0.0692], ["Si", 0.9036, 0.8017, 0.0686], ["Si", 0.0026, 0.5002, 0.0722], ["C", 0.1466, 0.0504, 0.0343], ["C", 0.4554, 0.1533, 0.0333], ["C", 0.3501, 0.4502, 0.0381], ["C", 0.6495, 0.5536, 0.038], ["C", 0.5532, 0.8497, 0.0348], ["C", 0.8484, 0.9524, 0.0299], ["C", 0.7447, 0.2588, 0.037], ["C", 0.0509, 0.3492, 0.0387], ["C", 0.9585, 0.6466, 0.0347], ["C", 0.2468, 0.7465, 0.0335], ["Si", 0.9923, 0.0342, 0.9954], ["Si", 0.3018, 0.097, 0.0007], ["Si", 0.2055, 0.3823, 0.0042], ["Si", 0.494, 0.5172, 0.0038], ["Si", 0.3997, 0.8035, 0.001], ["Si", 0.703, 0.8714, 0.9947], ["Si", 0.5967, 0.238, 0.9974], ["Si", 0.8957, 0.3147, 0.0047], ["Si", 0.8042, 0.5906, 0.0039], ["Si", 0.1116, 0.6657, 0.9949], ["O", 0.6902, 0.0082, 0.6263], ["O", 0.3248, 0.1934, 0.8202], ["O", 0.1002, 0.2627, 0.6357], ["Ti", 0.1401, 0.0454, 0.5188], ["O", 0.6208, 0.3145, 0.8416], ["O", 0.9617, 0.9598, 0.6327], ["O", 0.4509, 0.4704, 0.5418], ["O", 0.0291, 0.9782, 0.948], ["O", 0.4659, 0.1586, 0.45], ["O", 0.4907, 0.5105, 0.6969], ["O", 0.36, 0.2721, 0.731], ["Ti", 0.1274, 0.8921, 0.6206], ["O", 0.1558, 0.3245, 0.4736], ["O", 0.4099, 0.9294, 0.7909], ["Ti", 0.7949, 0.8938, 0.6541], ["O", 0.8085, 0.2399, 0.6306], ["Sn", 0.7007, 0.8175, 0.8566], ["Ti", 0.5598, 0.9474, 0.7571], ["O", 0.2793, 0.7522, 0.4495], ["O", 0.0575, 0.6793, 0.481], ["O", 0.928, 0.2026, 0.5497], ["O", 0.9568, 0.4395, 0.7112], ["Ti", 0.7996, 0.756, 0.7441], ["O", 0.9193, 0.7124, 0.6971], ["O", 0.5892, 0.7377, 0.5424], ["Ti", 0.5925, 0.3812, 0.5687], ["O", 0.6142, 0.4856, 0.6187], ["O", 0.719, 0.0645, 0.8616], ["O", 0.0864, 0.7024, 0.6114], ["Ti", 0.5037, 0.6242, 0.7415], ["O", 0.8101, 0.3675, 0.7926], ["O", 0.7262, 0.2391, 0.4497], ["Ti", 0.0822, 0.6738, 0.5424], ["O", 0.7412, 0.732, 0.6307], ["O", 0.658, 0.1749, 0.954], ["Ti", 0.2444, 0.2095, 0.6058], ["O", 0.6855, 0.861, 0.7942], ["O", 0.6742, 0.6135, 0.8544], ["Ti", 0.7729, 0.1141, 0.5787], ["O", 0.5487, 0.8505, 0.4489], ["Sn", 0.3558, 0.011, 0.8491], ["O", 0.6989, 0.5969, 0.7646], ["O", 0.3901, 0.6529, 0.6152], ["O", 0.3422, 0.7195, 0.7419], ["O", 0.7813, 0.9615, 0.5417], ["O", 0.2636, 0.031, 0.6169], ["Ti", 0.32, 0.3322, 0.7831], ["O", 0.9553, 0.1846, 0.714], ["O", 0.627, 0.5358, 0.4497], ["O", 0.9143, 0.132, 0.7943], ["O", 0.3482, 0.9491, 0.9767], ["O", 0.0717, 0.489, 0.5505], ["Ti", 0.3792, 0.5042, 0.6494], ["O", 0.7633, 0.724, 0.9761], ["O", 0.8804, 0.6952, 0.5571], ["Ti", 0.7289, 0.189, 0.814], ["O", 0.1861, 0.8345, 0.6759], ["O", 0.9146, 0.384, 0.4751], ["O", 0.1081, 0.9012, 0.5537], ["O", 0.9422, 0.184, 0.9771], ["Ti", 0.7571, 0.788, 0.524], ["Ti", 0.0254, 0.3353, 0.5214], ["Ti", 0.9588, 0.0077, 0.7521], ["O", 0.2676, 0.6989, 0.5361], ["O", 0.1614, 0.5147, 0.9761], ["O", 0.6199, 0.1962, 0.5606], ["O", 0.4666, 0.486, 0.7892], ["O", 0.9341, 0.832, 0.7764], ["Ti", 0.5965, 0.0634, 0.9092], ["O", 0.888, 0.8213, 0.8799], ["Sn", 0.5207, 0.2002, 0.6942], ["Ti", 0.0416, 0.6109, 0.6644], ["O", 0.1441, 0.9902, 0.7492], ["O", 0.5203, 0.8911, 0.8761], ["Ti", 0.0511, 0.8569, 0.9044], ["O", 0.9211, 0.4956, 0.6329], ["O", 0.2079, 0.526, 0.6723], ["O", 0.8497, 0.452, 0.977], ["O", 0.133, 0.3694, 0.7808], ["Ti", 0.28, 0.8902, 0.7238], ["Ti", 0.6519, 0.4824, 0.8143], ["O", 0.2667, 0.0252, 0.4746], ["O", 0.6207, 0.129, 0.768], ["Ti", 0.4292, 0.6479, 0.557], ["O", 0.448, 0.6578, 0.9765], ["O", 0.0137, 0.0611, 0.4763], ["O", 0.1887, 0.9162, 0.8696], ["O", 0.0894, 0.7305, 0.9475], ["O", 0.4256, 0.12, 0.9008], ["O", 0.4336, 0.9979, 0.7087], ["O", 0.8002, 0.9462, 0.7156], ["O", 0.5376, 0.3829, 0.9764], ["O", 0.2515, 0.2425, 0.977], ["Ti", 0.9403, 0.3022, 0.6629], ["Ti", 0.9677, 0.326, 0.758], ["O", 0.365, 0.4563, 0.4495], ["O", 0.6016, 0.7847, 0.7215], ["O", 0.1936, 0.2063, 0.5472], ["O", 0.8129, 0.9497, 0.4486], ["O", 0.6449, 0.9237, 0.9493], ["Ti", 0.7778, 0.5734, 0.6012], ["O", 0.3846, 0.3267, 0.6238], ["O", 0.7466, 0.4596, 0.5511], ["O", 0.8067, 0.6961, 0.4719]]}, "structure_after_r2scan": {"lattice_angstrom": [[8.708, 4.354, 0.0], [-4.354, 8.708, 0.0], [0.0, 0.0, 30.633]], "sites_fractional": [["Si", 0.9672, 0.9981, 0.4303], ["Si", 0.3288, 0.0964, 0.4277], ["Si", 0.224, 0.3919, 0.4317], ["Si", 0.4983, 0.4979, 0.4206], ["Si", 0.4143, 0.8018, 0.4212], ["Si", 0.6876, 0.8986, 0.4204], ["Si", 0.5988, 0.2005, 0.4202], ["Si", 0.8698, 0.3044, 0.4279], ["Si", 0.7706, 0.6036, 0.4283], ["Si", 0.1306, 0.7053, 0.4328], ["C", 0.2525, 0.243, 0.3939], ["C", 0.356, 0.9517, 0.3892], ["C", 0.4528, 0.6495, 0.3875], ["C", 0.5488, 0.3496, 0.387], ["C", 0.6472, 0.05, 0.3871], ["C", 0.7444, 0.7482, 0.3889], ["C", 0.8425, 0.457, 0.3924], ["C", 0.9444, 0.1543, 0.3942], ["C", 0.0494, 0.8503, 0.3971], ["C", 0.1498, 0.5449, 0.397], ["Si", 0.0989, 0.1993, 0.3577], ["Si", 0.1989, 0.9017, 0.3569], ["Si", 0.2976, 0.5986, 0.3558], ["Si", 0.3976, 0.2977, 0.3545], ["Si", 0.4997, 0.0006, 0.3528], ["Si", 0.5999, 0.6988, 0.3529], ["Si", 0.6996, 0.4022, 0.354], ["Si", 0.8004, 0.101, 0.3546], ["Si", 0.9009, 0.7978, 0.3567], ["Si", 0.9993, 0.5005, 0.358], ["C", 0.15, 0.05, 0.3198], ["C", 0.45, 0.15, 0.3198], ["C", 0.35, 0.45, 0.3198], ["C", 0.65, 0.55, 0.3198], ["C", 0.55, 0.85, 0.3198], ["C", 0.85, 0.95, 0.3198], ["C", 0.75, 0.25, 0.3198], ["C", 0.05, 0.35, 0.3198], ["C", 0.95, 0.65, 0.3198], ["C", 0.25, 0.75, 0.3198], ["Si", 0.0, 0.0, 0.2843], ["Si", 0.3, 0.1, 0.2843], ["Si", 0.2, 0.4, 0.2843], ["Si", 0.5, 0.5, 0.2843], ["Si", 0.4, 0.8, 0.2843], ["Si", 0.7, 0.9, 0.2843], ["Si", 0.6, 0.2, 0.2843], ["Si", 0.9, 0.3, 0.2843], ["Si", 0.8, 0.6, 0.2843], ["Si", 0.1, 0.7, 0.2843], ["C", 0.25, 0.25, 0.2487], ["C", 0.35, 0.95, 0.2487], ["C", 0.45, 0.65, 0.2487], ["C", 0.55, 0.35, 0.2487], ["C", 0.65, 0.05, 0.2487], ["C", 0.75, 0.75, 0.2487], ["C", 0.85, 0.45, 0.2487], ["C", 0.95, 0.15, 0.2487], ["C", 0.05, 0.85, 0.2487], ["C", 0.15, 0.55, 0.2487], ["Si", 0.1, 0.2, 0.2132], ["Si", 0.2, 0.9, 0.2132], ["Si", 0.3, 0.6, 0.2132], ["Si", 0.4, 0.3, 0.2132], ["Si", 0.5, 1.0, 0.2132], ["Si", 0.6, 0.7, 0.2132], ["Si", 0.7, 0.4, 0.2132], ["Si", 0.8, 0.1, 0.2132], ["Si", 0.9, 0.8, 0.2132], ["Si", 1.0, 0.5, 0.2132], ["C", 0.15, 0.05, 0.1777], ["C", 0.45, 0.15, 0.1777], ["C", 0.35, 0.45, 0.1777], ["C", 0.65, 0.55, 0.1777], ["C", 0.55, 0.85, 0.1777], ["C", 0.85, 0.95, 0.1777], ["C", 0.75, 0.25, 0.1777], ["C", 0.05, 0.35, 0.1777], ["C", 0.95, 0.65, 0.1777], ["C", 0.25, 0.75, 0.1777], ["Si", 0.0, 0.0, 0.1421], ["Si", 0.3, 0.1, 0.1421], ["Si", 0.2, 0.4, 0.1421], ["Si", 0.5, 0.5, 0.1421], ["Si", 0.4, 0.8, 0.1421], ["Si", 0.7, 0.9, 0.1421], ["Si", 0.6, 0.2, 0.1421], ["Si", 0.9, 0.3, 0.1421], ["Si", 0.8, 0.6, 0.1421], ["Si", 0.1, 0.7, 0.1421], ["C", 0.25, 0.25, 0.1066], ["C", 0.35, 0.95, 0.1066], ["C", 0.45, 0.65, 0.1066], ["C", 0.55, 0.35, 0.1066], ["C", 0.65, 0.05, 0.1066], ["C", 0.75, 0.75, 0.1066], ["C", 0.85, 0.45, 0.1066], ["C", 0.95, 0.15, 0.1066], ["C", 0.05, 0.85, 0.1066], ["C", 0.15, 0.55, 0.1066], ["Si", 0.0994, 0.1979, 0.0718], ["Si", 0.1966, 0.8981, 0.0696], ["Si", 0.2983, 0.6001, 0.0717], ["Si", 0.4024, 0.2997, 0.0713], ["Si", 0.5041, 0.0018, 0.0696], ["Si", 0.6004, 0.7026, 0.0719], ["Si", 0.6976, 0.403, 0.0727], ["Si", 0.7968, 0.1011, 0.0695], ["Si", 0.9038, 0.8009, 0.069], ["Si", 0.003, 0.5, 0.0721], ["C", 0.1474, 0.0498, 0.0341], ["C", 0.4568, 0.1533, 0.0329], ["C", 0.35, 0.4502, 0.0379], ["C", 0.6495, 0.5531, 0.0379], ["C", 0.5539, 0.85, 0.0345], ["C", 0.8501, 0.9517, 0.0304], ["C", 0.7451, 0.2582, 0.0366], ["C", 0.0512, 0.3489, 0.0384], ["C", 0.9584, 0.6467, 0.0345], ["C", 0.2472, 0.7465, 0.0338], ["Si", 0.993, 0.0333, 0.9961], ["Si", 0.3027, 0.0971, 0.001], ["Si", 0.2057, 0.3826, 0.0041], ["Si", 0.4939, 0.5172, 0.004], ["Si", 0.3996, 0.8031, 0.0015], ["Si", 0.7061, 0.8718, 0.9962], ["Si", 0.5974, 0.2397, 0.9974], ["Si", 0.8965, 0.3142, 0.0047], ["Si", 0.8039, 0.5904, 0.004], ["Si", 0.1132, 0.6653, 0.9959], ["O", 0.6687, 0.0268, 0.6522], ["O", 0.3542, 0.176, 0.8137], ["O", 0.1921, 0.2952, 0.637], ["Ti", 0.1608, 0.0506, 0.5178], ["O", 0.6125, 0.2914, 0.8224], ["O", 0.9449, 0.9465, 0.6243], ["O", 0.5244, 0.4297, 0.5351], ["O", 0.0267, 0.9775, 0.9474], ["O", 0.4691, 0.1586, 0.4495], ["O", 0.5305, 0.4959, 0.6875], ["O", 0.4259, 0.2663, 0.7219], ["Ti", 0.1207, 0.8821, 0.6152], ["O", 0.1663, 0.3223, 0.4775], ["O", 0.4469, 0.9255, 0.7958], ["Ti", 0.786, 0.8788, 0.6615], ["O", 0.8956, 0.2077, 0.6338], ["Sn", 0.7152, 0.7918, 0.8563], ["Ti", 0.5736, 0.9118, 0.7563], ["O", 0.2829, 0.7559, 0.4488], ["O", 0.0792, 0.6769, 0.4832], ["O", 0.0084, 0.1749, 0.5491], ["O", 0.9475, 0.3867, 0.7151], ["Ti", 0.8506, 0.7411, 0.746], ["O", 0.9687, 0.6566, 0.7087], ["O", 0.6324, 0.7006, 0.5488], ["Ti", 0.6835, 0.3587, 0.5593], ["O", 0.6828, 0.4651, 0.6078], ["O", 0.7391, 0.0801, 0.8576], ["O", 0.1245, 0.694, 0.6089], ["Ti", 0.5619, 0.6032, 0.7325], ["O", 0.8465, 0.3468, 0.798], ["O", 0.729, 0.2416, 0.45], ["Ti", 0.135, 0.6659, 0.54], ["O", 0.7885, 0.719, 0.6331], ["O", 0.661, 0.1856, 0.9517], ["Ti", 0.3027, 0.174, 0.6088], ["O", 0.708, 0.8336, 0.7917], ["O", 0.6955, 0.5879, 0.8501], ["Ti", 0.8646, 0.0889, 0.579], ["O", 0.5524, 0.8493, 0.449], ["Sn", 0.3746, 0.0006, 0.8519], ["O", 0.7385, 0.5759, 0.7589], ["O", 0.3989, 0.5406, 0.6134], ["O", 0.4246, 0.7342, 0.7389], ["O", 0.8197, 0.9426, 0.5455], ["O", 0.2563, 0.0098, 0.6295], ["Ti", 0.3688, 0.3151, 0.7787], ["O", 0.0535, 0.1606, 0.7146], ["O", 0.6297, 0.5399, 0.4497], ["O", 0.9413, 0.117, 0.7885], ["O", 0.3497, 0.949, 0.9765], ["O", 0.1206, 0.484, 0.5489], ["Ti", 0.3781, 0.4319, 0.6585], ["O", 0.7622, 0.7239, 0.9759], ["O", 0.9187, 0.6819, 0.5568], ["Ti", 0.7475, 0.1726, 0.8072], ["O", 0.1766, 0.8049, 0.6769], ["O", 0.9269, 0.3801, 0.4711], ["O", 0.1394, 0.8937, 0.5536], ["O", 0.9423, 0.1824, 0.9771], ["Ti", 0.7884, 0.767, 0.5241], ["Ti", 0.0305, 0.3506, 0.5192], ["Ti", 0.015, 0.9856, 0.7527], ["O", 0.326, 0.6705, 0.5373], ["O", 0.1605, 0.5147, 0.976], ["O", 0.7041, 0.1774, 0.5686], ["O", 0.5016, 0.4821, 0.7779], ["O", 0.9725, 0.8223, 0.7816], ["Ti", 0.6221, 0.0657, 0.9088], ["O", 0.9004, 0.811, 0.8787], ["Sn", 0.5483, 0.144, 0.6884], ["Ti", 0.0953, 0.6173, 0.6676], ["O", 0.2003, 0.954, 0.7554], ["O", 0.5476, 0.8834, 0.8761], ["Ti", 0.0608, 0.8562, 0.9057], ["O", 0.9782, 0.4869, 0.6372], ["O", 0.2347, 0.5149, 0.6881], ["O", 0.8497, 0.4514, 0.9771], ["O", 0.186, 0.3558, 0.7734], ["Ti", 0.3012, 0.8625, 0.7174], ["Ti", 0.6859, 0.4636, 0.8081], ["O", 0.2734, 0.0262, 0.4728], ["O", 0.6527, 0.0968, 0.7507], ["Ti", 0.4766, 0.5909, 0.5589], ["O", 0.4477, 0.6578, 0.9766], ["O", 0.0244, 0.0475, 0.477], ["O", 0.2018, 0.9148, 0.8696], ["O", 0.0991, 0.7325, 0.9476], ["O", 0.4471, 0.1168, 0.899], ["O", 0.4482, 0.9748, 0.7044], ["O", 0.8902, 0.9167, 0.7112], ["O", 0.5364, 0.3834, 0.9761], ["O", 0.2519, 0.2423, 0.9769], ["Ti", 0.014, 0.2885, 0.6664], ["Ti", 0.0111, 0.2931, 0.7603], ["O", 0.368, 0.4564, 0.4502], ["O", 0.6726, 0.782, 0.7114], ["O", 0.2787, 0.1657, 0.5522], ["O", 0.8175, 0.9439, 0.4499], ["O", 0.6617, 0.9329, 0.9497], ["Ti", 0.8465, 0.5612, 0.6013], ["O", 0.4654, 0.2471, 0.6371], ["O", 0.8552, 0.4248, 0.5503], ["O", 0.826, 0.6785, 0.4723]]}, "definitions": "The barrier for holes is the channel's valence edge less the insulator's, and that for electrons is the insulator's conduction edge less the channel's. By our own rule, the glass's valence edge passes over one filled level for every 20 anions, which in oxides usually puts it 0.2 to 0.7 eV under the highest, and with nitrogen can put it further. Its conduction edge passes over up to as many empty levels that are spread over fewer than ten atoms.", "run_times": ["r²SCAN and HSE06 on the channel's crystal in our DFT code (8 atoms): 9 s on 16 vCPUs (AMD EPYC).", "melt, quench and vibrations of the glass with PET-MAD, 6 runs (105 atoms): 926 to 996 s each on 4 vCPUs (Intel Xeon).", "r²SCAN relaxation of the glass in our DFT code, 6 runs (105 atoms): 192 to 433 s each on 16 vCPUs (AMD EPYC).", "levels of the glass in our DFT code, once with HSE06 and twice with dielectric-dependent PBE0, 6 runs (105 atoms): 382 to 717 s each on 16 vCPUs (AMD EPYC, Intel Xeon).", "melt and quench of the insulator on the channel with PET-MAD, 10 runs (234 atoms): 547 to 1,617 s each on 16 vCPUs (AMD EPYC, Intel Xeon).", "r²SCAN relaxation of the stack in our DFT code, 10 runs (234 atoms): 91 to 349 s each on 16 vCPUs (AMD EPYC, Intel Xeon)."]}